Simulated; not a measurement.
{"formula": "Li2MgBr4", "space_group": "Cmmm", "property": "electronic permittivity and Born charges", "method": {"name": "HSE06 perturbation theory, with the ions held, on the structure from r²SCAN", "program": "dft", "known_error": "In our tests of HSE06 on 19 crystals without moments, the electronic permittivity was typically 2% from the measured one, and at worst 35% too low."}, "notes": ["The indices and the reflectance, at normal incidence, hold well below the gap and above the vibrations, and the polarisability is by Clausius and Mossotti's relation. A single permittivity is a mean over directions, and the single index and the reflectance follow from the mean electronic permittivity. The principal indices are listed lowest first, and the birefringence is their spread.", "Tensors have x along a and y in the plane of a and b, and a Born tensor is that of the atom at its site's listed position, with a row for each direction of the field. An element's sites are numbered in the structure's order.", "The structure's stability wasn't tested in HSE06.", "The remaining notes are on the crystal's structure and ground state.", "The gap of a halide in r²SCAN is typically 25 to 35% too narrow, by our tests."], "caution": "The crystal's structure or ground state is in some doubt; see the notes after the results.", "values": {"electronic_permittivity": 3.16, "refractive_index": 1.78, "principal_refractive_indices": [1.76, 1.778, 1.796], "birefringence": 0.036, "reflectance_below_the_gap": 0.078, "electronic_polarisability_Å3_per_formula_unit": 16.6, "electronic_permittivity_tensor": [[3.1, 0, 0], [0, 3.16, 0], [0, 0, 3.23]], "born_charges_e": [{"site": "Li", "mean": 1.25, "tensor": [[1.26, -0.23, 0], [-0.23, 1.25, 0], [0, 0, 1.25]]}, {"site": "Mg", "mean": 2.07, "tensor": [[1.76, 0, 0], [0, 2.06, 0], [0, 0, 2.38]]}, {"site": "Br1", "mean": -1.11, "tensor": [[-0.94, 0, 0], [0, -1.2, 0], [0, 0, -1.19]]}, {"site": "Br2", "mean": -1.17, "tensor": [[-1.19, 0, 0], [0, -1.08, 0], [0, 0, -1.24]]}]}, "structure": {"cell": {"a": 7.791, "b": 11.025, "c": 3.864}, "sites": [["Li", "4e", 0.25, 0.25, 0], ["Mg", "2c", 0.5, 0, 0.5], ["Br", "4g", 0.2615, 0, 0], ["Br", "4j", 0, 0.2579, 0.5]], "relaxed_in": "r²SCAN", "starting_structure": "a calculated one from the Materials Project"}, "ground_state": {"method": "r²SCAN", "program": "dft", "energy_above_hull_meV_per_atom": 2, "magnetic_order": "none"}, "notes_on_the_results": {"notes": ["The remaining notes are on the crystal's structure and ground state.", "Learned potentials relaxed some other structures of this formula and put them higher, and DFT didn't calculate them, so one may still be lower."]}, "run_times": {"this_property": ["HSE06 single point (7 atoms, 16 k-points): 5 s on 16 vCPUs (AMD EPYC).", "HSE06 DFPT permittivity and Born charges with their ground state (7 atoms, 16 k-points, further k-points of its own for the field's response): 40 s on 16 vCPUs (AMD EPYC).", "Together these used 12 vCPU-minutes."]}}